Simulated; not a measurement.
{"material": "ZrO2 with Ba on 3.12% of the cation sites and compensating vacancies on 1.56% of the O sites, as a (001) film at -1% biaxial strain", "series": ["Fluorite oxides with 1 Ba on cation sites and 1 anion vacancy, in a cell of 32 formula units, as a (001) film at -1% strain: the host changes", "ZrO2 with 1 X on cation sites and 1 anion vacancy, in a cell of 32 formula units, as a (001) film at -1% strain: the element X changes", "ZrO2 with 1 Ba on cation sites and 1 anion vacancy, in a cell of 32 formula units, as a (001) film: the strain changes"], "method": "Plane-wave PAW DFT in our DFT code, with static nuclei, in a neutral periodic cell of 32 formula units, Zr31BaO63. Structures were searched with the learned potential PET-MAD, which also proposed the steps, and relaxed on r²SCAN+rVV10's forces at the k-point (¼, ¼, ¼). Values in r²SCAN, PBEsol and LDA are each relaxed again in that functional, on its own lattice, and HSE06's are single points on the r²SCAN+rVV10 structures. Energies, gaps and charges are taken on four k-points that include Γ, after a search for lower electronic states, which also tries spin in the main method, and in the others if the gap is narrow. A gap is between the last filled and the first empty level there, a defect's included. The smooth cutoff is centred at 570 eV, or 510 eV in HSE06. The film is a bulk cell with no surfaces, whose plane is held at this strain from the same composition's stress-free polar phase (positive is tensile). It can stretch and shear out of that plane. The polar phase's long axis is a, its polar and spacer layers alternate along b, and its polar axis is c. Space groups are those of the pure oxides. The starting state was tested for a plateau by relaxing its atoms further, towards 0.001 eV/Å, and then its cell if they moved, and any fall of over 0.5 meV per formula unit was kept. The reversed states and any minimum on a route weren't tested so. The cations are in one fixed quasi-random arrangement. Coordinations are Hoppe's effective ones, with their weighted bond lengths. The dopants' and vacancies' sites aren't searched again in the reversed state, so it can differ in energy. Uniform reversal is a climbing elastic band on which the rows of anions along c are held in step, as is the ions' net shift along a and b. The atoms are otherwise free. A barrier is its top over the starting state. That top wasn't tested for a second unstable direction, so a lower way may lie beside it. The polarisation is half the charge that a reversal moves along c, by Berry phases. Those phases, and the images' and the reversed state's energies, are at (¼, ¼, ¼). The steepest slope is the field along c at which the band's own path would run downhill throughout. Nothing is relaxed in a field, so it only estimates the intrinsic coercive field. Real films switch by nuclei and moving walls, at lower fields. The free path holds no atoms, and its barrier depends on the cell's size. It was searched with PET-MAD, on which its way between the saddles rests. The other methods have only the saddle that is highest in the main one.", "known_errors": ["The checks against measurements give mean differences, for r²SCAN+rVV10 unless another method is named. Our marks were set beforehand. A value's is in brackets, and changes between compositions or stresses have to be within 50% of their size, with 80% going the right way.", "The polarisation by the tetragonal route, against spontaneous ones inferred from Y-doped HfO2 films: 12% off on 3 values (mark 20%). This met our marks.", "That polarisation, against √3 times the remanent one of (111) HfO2 films with Ce, Y or Zr: 2.1 times as large on 5 values (mark 20%); the changes are 46% off; 2 of 2 go the right way. This missed our marks. A remanent value counts only the part of a film that is polar and switches.", "The steepest slope of a uniform reversal's energy against its polarisation, on the route where it's least, against the coercive fields along c of (111) HfO2 films with Ce, Y or Zr: 7.7 times as large on 5 values (mark 50%). This missed our marks. Films switch by nuclei and moving walls.", "Barriers have no measured values. Other dopants weren't checked, nor the effects of vacancies or strain.", "VASP's r²SCAN+rVV10 differs by 4% on 22 barriers (of 74 meV per formula unit on average).", "In undoped crystals, on 24 barriers (of 106 meV per formula unit on average), the differences from the RPA are 5% for r²SCAN+rVV10, 7% for r²SCAN, 5% for PBEsol, 9% for LDA and 12% for HSE06.", "The free path is searched twice, the second time harder, and the lower sound one is kept. ", "Our DFT code warns that the Berry phases' mesh is coarse, but 2×2×4 k-points changed 15 polarisations by 0.3% at most.", "Another quasi-random arrangement of the dopants changed 48 uniform barriers by 11% on average, and 37 meV per formula unit at most."], "starting_state": {"r²SCAN+rVV10": {"a_b_c_A": [5.238, 5.012, 5.143], "angles_deg": [90.1, 90.2, 90.0], "volume_per_cation_site_A3": 33.75, "by_element": {"Ba": {"coordination": 6.9, "bond_A": 2.593, "bader_charge_e": 1.53}, "Zr": {"coordination": 6.6, "bond_A": 2.137, "bader_charge_e": 2.68}, "O": {"coordination": 3.3, "bond_A": 2.136, "bader_charge_e": -1.34}}, "mean_anion_shifts_from_fluorite_A": {"tetragonal_along_a": 0.35, "polar_along_c": 0.301, "antipolar_along_c": 0.297}, "mean_stress_in_the_plane_GPa": -4.3}, "gap_eV": {"r²SCAN+rVV10": 4.26, "HSE06": 5.34}}, "uniform_reversal": {"by the tetragonal structure": {"motion": "The threefold oxygens go back through their fluorite sites, and the same layers end polar.", "no_band_to_a_reversed_state": "In r²SCAN+rVV10 the reversed state relaxed to a structure nearer to the tetragonal phase. It ended 0.19 Å rms from the pure tetragonal phase, with 1 atom over 0.7 Å from its sites, and 10% of the way to the polar phase.", "barrier_to_the_tetragonal_phase_meV_per_formula_unit": {"r²SCAN+rVV10": 41.5, "HSE06": 38.0}, "r²SCAN+rVV10": {"tetragonal_minimum": "yes", "anions'_mean_travel_against_the_cations_A": 0.282, "effective_charge_of_an_anion_over_that_travel_e": -2.01, "images": {"charge_switched_uC_per_cm2": [0.0, 7.0, 14.3, 22.7, 32.1, 42.0, 52.9], "energy_meV_per_formula_unit": [0.0, 6.8, 21.7, 35.8, 41.4, 36.7, 31.1], "largest_force_left_eV_per_A": 0.03}}, "top": {"r²SCAN+rVV10": {"a_b_c_A": [5.238, 5.012, 5.151], "angles_deg": [90.4, 90.4, 90.0], "volume_per_cation_site_A3": 33.81, "by_element": {"Ba": {"coordination": 7.1, "bond_A": 2.572, "bader_charge_e": 1.53}, "Zr": {"coordination": 6.4, "bond_A": 2.132, "bader_charge_e": 2.69}, "O": {"coordination": 3.2, "bond_A": 2.133, "bader_charge_e": -1.35}}, "mean_anion_shifts_from_fluorite_A": {"tetragonal_along_a": 0.292, "polar_along_c": 0.123, "antipolar_along_c": 0.101}, "mean_stress_in_the_plane_GPa": -4.7}, "gap_eV": {"r²SCAN+rVV10": 4.45, "HSE06": 5.56}}}, "with the layers changing roles": {"motion": "The spacer layers turn polar as the polar ones turn into spacers. Halfway is the Pbcn structure, or the tetragonal one where the antipolar shift vanishes.", "barrier_meV_per_formula_unit": {"r²SCAN+rVV10": 60.9, "r²SCAN": 57.2, "PBEsol": 56.0, "LDA": 55.6, "HSE06": 54.4}, "polarisation_uC_per_cm2": {"r²SCAN+rVV10": 52.1, "r²SCAN": 50.0, "PBEsol": 52.4, "LDA": 54.2}, "steepest_slope_as_a_field_there_and_back_MV_per_cm": {"r²SCAN+rVV10": [10.4, 7.9], "r²SCAN": [9.9, 7.6], "PBEsol": [9.8, 7.5], "LDA": [9.3, 7.0]}, "reversed_state's_energy_meV_per_formula_unit": {"r²SCAN+rVV10": 34.2, "r²SCAN": 31.3, "PBEsol": 31.1, "LDA": 33.7}, "antipolar_shift_near_halfway_A": {"r²SCAN+rVV10": 0.04, "r²SCAN": 0.04, "PBEsol": 0.03, "LDA": 0.03}, "r²SCAN+rVV10": {"anions'_mean_travel_against_the_cations_A": 0.555, "effective_charge_of_an_anion_over_that_travel_e": -2.01, "images": {"charge_switched_uC_per_cm2": [0.0, 6.8, 13.6, 19.7, 26.1, 34.2, 44.3, 58.4, 69.7, 79.0, 88.1, 96.0, 104.2], "energy_meV_per_formula_unit": [0.0, 6.2, 20.0, 32.7, 42.4, 47.0, 44.5, 44.2, 55.3, 60.8, 54.3, 41.6, 34.2], "largest_force_left_eV_per_A": 0.04}}, "top": {"r²SCAN+rVV10": {"a_b_c_A": [5.238, 5.012, 5.161], "angles_deg": [90.5, 89.5, 90.0], "volume_per_cation_site_A3": 33.87, "by_element": {"Ba": {"coordination": 6.8, "bond_A": 2.541, "bader_charge_e": 1.53}, "Zr": {"coordination": 6.3, "bond_A": 2.128, "bader_charge_e": 2.69}, "O": {"coordination": 3.2, "bond_A": 2.13, "bader_charge_e": -1.35}}, "mean_anion_shifts_from_fluorite_A": {"tetragonal_along_a": 0.299, "polar_along_c": -0.111, "antipolar_along_c": 0.127}, "mean_stress_in_the_plane_GPa": -5.5}, "gap_eV": {"r²SCAN+rVV10": 4.26, "HSE06": 5.36}}}, "across the cation planes": {"motion": "The threefold oxygens go on through a plane of cations, by the Pbcm structure. That moves charge the opposite way to the other two routes.", "barrier_meV_per_formula_unit": {"r²SCAN+rVV10": 123.2, "r²SCAN": 132.8, "PBEsol": 125.8, "LDA": 124.2, "HSE06": 150.2}, "polarisation_uC_per_cm2": {"r²SCAN+rVV10": 62.0, "r²SCAN": 63.3, "PBEsol": 62.4, "LDA": 62.8}, "steepest_slope_as_a_field_there_and_back_MV_per_cm": {"r²SCAN+rVV10": [16.1, 14.7], "r²SCAN": [16.7, 15.3], "PBEsol": [17.2, 15.7], "LDA": [19.5, 16.6]}, "reversed_state's_energy_meV_per_formula_unit": {"r²SCAN+rVV10": -0.1, "r²SCAN": -0.1, "PBEsol": -0.1, "LDA": -0.1}, "r²SCAN+rVV10": {"anions'_mean_travel_against_the_cations_A": 0.663, "effective_charge_of_an_anion_over_that_travel_e": -2.0, "images": {"charge_switched_uC_per_cm2": [0.0, 8.2, 18.4, 30.2, 44.4, 60.8, 77.6, 91.9, 104.8, 115.7, 124.1], "energy_meV_per_formula_unit": [0.0, 8.1, 35.4, 74.8, 109.6, 122.9, 109.4, 74.9, 35.3, 8.2, -0.1], "largest_force_left_eV_per_A": 0.08}}, "top": {"r²SCAN+rVV10": {"a_b_c_A": [5.238, 5.012, 5.072], "angles_deg": [90.7, 90.1, 90.0], "volume_per_cation_site_A3": 33.28, "by_element": {"Ba": {"coordination": 7.2, "bond_A": 2.616, "bader_charge_e": 1.52}, "Zr": {"coordination": 6.1, "bond_A": 2.12, "bader_charge_e": 2.67}, "O": {"coordination": 3.0, "bond_A": 2.111, "bader_charge_e": -1.34}}, "mean_anion_shifts_from_fluorite_A": {"tetragonal_along_a": 0.365, "polar_along_c": 0.618, "antipolar_along_c": 0.617}, "mean_stress_in_the_plane_GPa": -2.7}, "gap_eV": {"r²SCAN+rVV10": 3.92, "HSE06": 4.99}}}}, "easiest_uniform_route": {"r²SCAN+rVV10": "with the layers changing roles", "r²SCAN": "with the layers changing roles", "PBEsol": "with the layers changing roles", "LDA": "with the layers changing roles", "HSE06": "with the layers changing roles"}, "lowest_free_path_found": {"search": "PET-MAD relaxed 8 paths, towards 2 reversed states. The one that was kept, by its r²SCAN+rVV10 top, began as the route across the cation planes, taken by single rows of oxygen. It has 7 high summits in PET-MAD, of which r²SCAN+rVV10 refined 1.", "barrier_meV_per_formula_unit": {"r²SCAN+rVV10": 29.0, "r²SCAN": 29.8, "PBEsol": 27.9, "LDA": 30.0, "HSE06": 32.9}, "PET-MAD": {"deepest_well_on_the_way_under_both_polar_states_meV_per_formula_unit": 20}, "r²SCAN+rVV10": {"barrier_eV_per_cell": 0.93, "barrier_over_the_lowest_uniform_one": 0.48, "rows_of_oxygen_at_the_top": {"under a fifth of the way": 7, "on their way": 1, "over four fifths of the way": 0}}, "top": {"r²SCAN+rVV10": {"a_b_c_A": [5.238, 5.012, 5.149], "angles_deg": [88.8, 90.1, 90.0], "volume_per_cation_site_A3": 33.79, "by_element": {"Ba": {"coordination": 6.9, "bond_A": 2.597, "bader_charge_e": 1.53}, "Zr": {"coordination": 6.5, "bond_A": 2.134, "bader_charge_e": 2.68}, "O": {"coordination": 3.3, "bond_A": 2.132, "bader_charge_e": -1.34}}, "mean_anion_shifts_from_fluorite_A": {"tetragonal_along_a": 0.347, "polar_along_c": 0.379, "antipolar_along_c": 0.382}, "mean_stress_in_the_plane_GPa": -3.6}, "gap_eV": {"r²SCAN+rVV10": 4.23, "HSE06": 5.31}}}, "changes": {"from": "ZrO2 with Ba on 3.12% of the cation sites and compensating vacancies on 1.56% of the O sites, as a (001) film at 0% biaxial strain", "the barrier to uniform reversal with the layers changing roles, in meV per formula unit": {"r²SCAN+rVV10": 5.6, "r²SCAN": 6.6, "PBEsol": 4.3, "LDA": 2.4, "HSE06": 5.3, "methods_agree_on_the_sign": "yes"}, "the barrier to uniform reversal across the cation planes, in meV per formula unit": {"r²SCAN+rVV10": -4.8, "r²SCAN": -6.7, "PBEsol": -5.9, "LDA": -5.1, "HSE06": -8.0, "methods_agree_on_the_sign": "yes"}, "the barrier on the lowest free path found, in meV per formula unit": {"r²SCAN+rVV10": -6.5, "r²SCAN": -5.6, "PBEsol": -4.0, "LDA": -4.8, "HSE06": -4.9, "methods_agree_on_the_sign": "yes"}, "the polarisation that reverses across the cation planes, in μC/cm²": {"r²SCAN+rVV10": -1.3, "r²SCAN": -1.5, "PBEsol": -1.0, "LDA": -0.4, "methods_agree_on_the_sign": "yes"}}, "r²SCAN+rVV10_structure_at_the_top_with_the_layers_changing_roles": {"cell_A": [[10.477, 0.0, 0.0], [0.0, 10.023, 0.0], [0.082, -0.084, 10.321]], "fractional_positions": {"Ba": "0.9829 0.9769 0.9984", "Zr": "0.0105 0.9992 0.5325; 0.9861 0.2471 0.2715; 0.9903 0.2656 0.7813; 0.0128 0.4986 0.0368; 0.0112 0.4900 0.5237; 0.9868 0.7599 0.2831; 0.0177 0.7304 0.7564; 0.2319 0.9942 0.2738; 0.2490 0.0033 0.7698; 0.2577 0.2499 0.0317; 0.2591 0.2561 0.5238; 0.2408 0.4973 0.2781; 0.2473 0.4932 0.7859; 0.2634 0.7567 0.0314; 0.2567 0.7577 0.5255; 0.5124 0.0020 0.0246; 0.5046 0.9959 0.5261; 0.4884 0.2513 0.2745; 0.4929 0.2570 0.7747; 0.5055 0.5003 0.0286; 0.5069 0.4936 0.5284; 0.4923 0.7558 0.2798; 0.4969 0.7450 0.7662; 0.7373 0.0028 0.2772; 0.7420 0.0203 0.7621; 0.7531 0.2607 0.0332; 0.7614 0.2649 0.5307; 0.7389 0.4973 0.2848; 0.7489 0.5126 0.7851; 0.7478 0.7451 0.0369; 0.7605 0.7629 0.5335", "O": "0.1587 0.1171 0.1343; 0.0762 0.1081 0.3754; 0.1734 0.1001 0.6063; 0.0988 0.1174 0.8429; 0.1037 0.3667 0.1547; 0.1451 0.3692 0.4021; 0.1099 0.3650 0.6485; 0.1465 0.3640 0.9031; 0.1713 0.6029 0.1244; 0.0856 0.6136 0.3830; 0.1567 0.6174 0.6425; 0.0974 0.6059 0.8841; 0.1171 0.8497 0.1613; 0.1402 0.8691 0.4060; 0.1125 0.8678 0.6470; 0.1679 0.8556 0.8848; 0.4137 0.1470 0.1213; 0.3304 0.1451 0.3696; 0.4103 0.1389 0.6312; 0.3445 0.1365 0.8821; 0.3550 0.3874 0.1508; 0.3952 0.3858 0.4019; 0.3581 0.3832 0.6519; 0.3976 0.3831 0.9011; 0.4140 0.6453 0.1319; 0.3345 0.6425 0.3789; 0.4061 0.6351 0.6295; 0.3520 0.6324 0.8835; 0.3582 0.8941 0.1476; 0.3901 0.8853 0.4014; 0.3632 0.8793 0.6482; 0.4227 0.8782 0.8971; 0.6553 0.1156 0.1316; 0.5758 0.1050 0.3736; 0.6530 0.1247 0.6218; 0.5931 0.1244 0.8782; 0.6028 0.3684 0.1510; 0.6426 0.3656 0.4039; 0.6107 0.3785 0.6561; 0.6481 0.3860 0.9040; 0.6563 0.6088 0.1409; 0.5828 0.6109 0.3848; 0.6566 0.6271 0.6432; 0.6049 0.6366 0.8974; 0.5998 0.8647 0.1446; 0.6433 0.8655 0.4005; 0.6120 0.8786 0.6532; 0.7034 0.9000 0.9135; 0.8916 0.1489 0.1362; 0.8270 0.1454 0.3813; 0.9080 0.1448 0.6295; 0.8392 0.1559 0.8739; 0.8527 0.3938 0.1523; 0.8939 0.3853 0.4028; 0.8589 0.3932 0.6553; 0.8955 0.4033 0.9027; 0.9142 0.6438 0.1291; 0.8312 0.6439 0.3830; 0.9102 0.6381 0.6222; 0.8536 0.6735 0.8749; 0.8417 0.8702 0.1682; 0.8913 0.8886 0.4113; 0.8674 0.8858 0.6694"}}, "run_times": ["tighter r²SCAN+rVV10 relaxations of the phases in our DFT code, 6 runs (95 atoms): 47 to 144 s each on 8 vCPUs (AMD EPYC, Intel Xeon).", "one route's r²SCAN+rVV10 relaxations and elastic bands in our DFT code, with starts and steps from PET-MAD, 3 runs (95 atoms): 631 to 1,750 s each on 8 vCPUs (Intel Xeon).", "a search for paths with PET-MAD, and its r²SCAN+rVV10 saddles in our DFT code, 2 runs (95 atoms): 1,042 to 1,232 s each on 16 vCPUs (AMD EPYC, Intel Xeon).", "r²SCAN+rVV10 single points in our DFT code, with a search for lower electronic states and Bader charges (95 atoms): 4,164 s on 8 vCPUs (Intel Xeon).", "the phases, bands and saddle relaxed again in r²SCAN, in our DFT code, with steps from PET-MAD (95 atoms): 1,740 s on 8 vCPUs (Intel Xeon).", "tighter r²SCAN relaxations of the phases in our DFT code (95 atoms): 327 s on 8 vCPUs (Intel Xeon).", "r²SCAN single points in our DFT code, with a search for lower electronic states (95 atoms): 730 s on 8 vCPUs (Intel Xeon).", "the phases, bands and saddle relaxed again in PBEsol, in our DFT code, with steps from PET-MAD (95 atoms): 844 s on 8 vCPUs (Intel Xeon).", "tighter PBEsol relaxations of the phases in our DFT code (95 atoms): 225 s on 8 vCPUs (Intel Xeon).", "PBEsol single points in our DFT code, with a search for lower electronic states (95 atoms): 148 s on 8 vCPUs (Intel Xeon).", "the phases, bands and saddle relaxed again in LDA, in our DFT code, with steps from PET-MAD (95 atoms): 1,317 s on 8 vCPUs (Intel Xeon).", "tighter LDA relaxations of the phases in our DFT code (95 atoms): 198 s on 8 vCPUs (Intel Xeon).", "LDA single points in our DFT code, with a search for lower electronic states (95 atoms): 143 s on 8 vCPUs (Intel Xeon).", "HSE06 single points in our DFT code, with a search for lower electronic states (95 atoms): 1,783 s on 16 vCPUs (AMD EPYC).", "r²SCAN+rVV10 single points in our DFT code, with a search for lower electronic states and Berry phases (95 atoms): 2,504 s on 8 vCPUs (Intel Xeon).", "r²SCAN single points in our DFT code, with a search for lower electronic states and Berry phases (95 atoms): 1,227 s on 8 vCPUs (AMD EPYC 9755).", "PBEsol single points in our DFT code, with a search for lower electronic states and Berry phases (95 atoms): 309 s on 8 vCPUs (AMD EPYC 9755).", "LDA single points in our DFT code, with a search for lower electronic states and Berry phases (95 atoms): 408 s on 8 vCPUs (Intel Xeon)."]}